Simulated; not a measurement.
{"formula": "Cs3BAs2", "space_group": "C2/c", "property": "spin–orbit splittings at the band edges", "method": {"name": "r²SCAN with spin–orbit coupling", "program": "dft", "known_error": "In our tests on 11 semiconductors with no atom heavier than tellurium, r²SCAN's split-off energies were typically 5% under the measured ones (in Carrier and Wei, arXiv:cond-mat/0403409), while its gaps are usually too narrow, and its spin splittings have had only one test against measurement (Sakano et al., arXiv:1205.3005)."}, "notes": ["The bands, and so the gap, were made self-consistent with spin–orbit coupling, with no atom moved.", "The crystal has an inversion, which with time reversal keeps every level twofold, so no band's spins are split.", "Coordinates of k are in the reciprocal axes of the conventional cell.", "The remaining notes are on the crystal's structure and ground state.", "The gap in r²SCAN+rVV10 is typically 20 to 30% too narrow, by our tests."], "structure": {"cell": {"a": 9.971, "b": 9.782, "c": 10.051, "beta": 110.31}, "sites": [["Cs", "4e", 0, 0.1546, 0.25], ["Cs", "8f", 0.2035, 0.4476, 0.9826], ["B", "4e", 0, 0.787, 0.25], ["As", "8f", 0.122, 0.2152, 0.645]], "relaxed_in": "r²SCAN+rVV10", "starting_structure": "a calculated one from the Materials Project"}, "values": {"r²SCAN_gap_without_the_coupling_eV": 1.99, "r²SCAN_gap_with_the_coupling_eV": 1.96, "valence_top_at": "near k = (0.5, 0, −0.5)", "conduction_bottom_at": "near k = (0.65, 0.02, −0.37)", "valence_spin_splitting_meV": 0, "valence_spin_splitting_coefficient_α_eV_Å": 0, "conduction_spin_splitting_meV": 0, "conduction_spin_splitting_coefficient_α_eV_Å": 0}, "measured": ["Measured on Cs3BAs2 (monoclinic): band gap 1.8 eV (single crystal)."], "ground_state": {"method": "r²SCAN+rVV10", "program": "dft", "energy_above_hull_meV_per_atom": 0, "magnetic_order": "none"}, "notes_on_the_results": {"notes": ["Without the coupling, neither edge is a threefold level that lies clear of the other bands, so no split-off energy is given."]}, "run_times": {"this_property": ["r²SCAN single point, 2 runs (12 atoms): 9 s (24 k-points) and 23 s (96 k-points) on 4 vCPUs (AMD EPYC).", "r²SCAN single point with band energies, 2 runs (12 atoms, 24 k-points): 9 s (bands at 35 k-points) and 12 s (bands at 79 k-points) on 16 vCPUs (AMD EPYC).", "r²SCAN single point with band energies (12 atoms, 24 k-points, bands at 30 k-points): 18 s on 4 vCPUs (AMD EPYC).", "r²SCAN+SOC single point with band energies (12 atoms, 24 k-points, with a search for the band edges over many further k-points): 29 s on 16 vCPUs (AMD EPYC).", "Together these used 17 vCPU-minutes."]}}